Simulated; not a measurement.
{"material": "amorphous SiO₂/largely crystalline HfO₂ with an oxide layer of 50% Ba and 50% Rb", "family": "dipole layers between amorphous silica and largely crystalline hafnia", "design": {"dopant": "Ba", "codopant": "Rb", "share": 50}, "added_cations_1e14_per_cm2": {"Ba": 3.63, "Rb": 3.63}, "method": "Learned potentials made this structure. NEP89 quenched the two films, and PET-MAD relaxed them, and then, with every mass set to 25 u, melted the middle of the stack at 5000 K, held it at 3200 K for 4.5 ps, cooled it to 1400 K in 9 ps and then to 100 K, and relaxed it. r²SCAN at 500 eV (PAW, Γ point, dipole correction) then relaxed it for up to 12 steps, towards 0.12 eV/Å. Atoms tagged 0 stayed where the potentials put them, and those tagged 2 moved as one body. The undoped stacks' and crystalline oxides' values were calculated beforehand in the DFT code, with the same PAW files. A threshold shift is the vacuum step of a blank, which is the same stack with a layer of HfO₂, less this stack's.", "check_against_measurements": "This method missed its check: for six elements, differences between mean shifts were 0.32 V off, where 0.25 was allowed and predicting no change gives 0.44. That supports a large change's direction, and not its size. The other quantities are unchecked. No measured shift was compared for Ba. No measured shift was compared for Rb.", "limits": "There is no silicon channel, gate metal or fixed charge, and the layer was put at the interface by hand. The potentials have no explicit long-range electrostatics. PET-MAD's energies favour large dipoles more than r²SCAN's do, so it probably exaggerates differences between layers. The slab's free faces can set its gap. The melt's height is fixed by an assumed volume for each oxide, which the added thickness mostly repeats.", "note": "This is one small glass. Its step scatters from glass to glass by 0.6 to 1.2 V, depending on the layer, so only the mean of many is a prediction. A state's shares are as the DFT code divides it among the atoms, and another division would give other shares.", "zero_of_the_shifts": "The blank only adds HfO₂ to HfO₂, which should shift nothing, yet its vacuum step lies 0.26 ± 0.05 V from that of the stack with no layer, for an unknown cause. So the zero of these shifts is unsure by about that much, and those from the blank were mostly more negative than the measured ones.", "threshold_shift_of_all_cells_V": {"mean": -1.64, "standard_error": 0.106, "cells": 126, "mean_from_the_stack_with_no_layer": -1.378}, "r2SCAN": {"vacuum_step_hafnia_less_silica_eV": 1.081, "slab_gap_eV": 3.121, "highest_filled_state_shares": {"O": 0.95, "Si": 0.0, "Hf": 0.04, "Rb": 0.0, "Ba": 0.01}, "lowest_empty_state_shares": {"O": 0.71, "Si": 0.23, "Hf": 0.01, "Rb": 0.04, "Ba": 0.01}, "threshold_shift_V": -2.226, "largest_force_left_eV_per_angstrom": 0.059, "dopants": {"Ba": {"effective_coordination_number": 5.36, "oxygen_bond_angstrom": 2.641, "share_of_its_oxygens_on_Si": 0.1, "share_of_its_oxygens_on_Hf": 0.9}, "Rb": {"effective_coordination_number": 5.27, "oxygen_bond_angstrom": 2.925, "share_of_its_oxygens_on_Si": 0.56, "share_of_its_oxygens_on_Hf": 0.56}}, "Si_O_Si_bridges": 46, "oxygens_on_one_Si": 4, "O_O_bonds": 0}, "structure_from_the_learned_potentials": {"cell_angstrom": [10.5, 10.5, 30.0], "elements": "O O O O O O O O O Si O O Si Si O Si Si Si O O O O O O O Si O O O O O Si O O O O O O O O O O Si Si Si O Si O O O Si O O O Si Si O O Si Si Si O Si O Si Si O O Si O Si Si O Hf O O Hf Hf Hf O O Hf Hf O O O O Hf O O O O Hf Hf Hf Hf Hf O O O O Hf Hf O O O Hf O Hf O O O Hf Hf O O Hf O O Hf O Hf O O O Hf Hf O O O O O O Hf O O O O O O O O O O Rb Rb Ba O Ba O Ba O Ba O Rb O O Rb", "tags": "01101110110101000101001000100111001000011100110111111101000100000100111121112212122111121122111111222112222212221121222222121221111122122212111111111111111111", "positions_angstrom": [[2.528, 2.356, 8.005], [2.724, 7.957, 11.327], [9.653, 0.625, 10.902], [9.384, 2.866, 5.732], [2.789, 2.464, 12.526], [1.23, 4.422, 11.528], [10.319, 10.401, 13.485], [5.701, 1.542, 8.39], [4.263, 1.904, 10.497], [1.611, 7.846, 10.152], [9.777, 0.232, 6.002], [0.593, 6.76, 10.76], [1.121, 2.605, 8.779], [9.718, 1.005, 12.514], [4.651, 5.591, 5.462], [5.046, 5.304, 8.617], [5.757, 1.38, 6.778], [9.867, 9.756, 10.04], [10.267, 6.33, 7.818], [8.171, 1.498, 12.894], [6.161, 8.542, 8.12], [0.676, 4.146, 8.622], [4.849, 8.344, 12.798], [8.3, 8.687, 6.45], [2.06, 7.514, 8.603], [2.782, 2.344, 6.386], [3.404, 10.45, 12.114], [6.246, 7.569, 5.677], [6.214, 5.723, 7.585], [9.039, 8.701, 10.985], [0.912, 9.308, 10.124], [10.403, 5.401, 11.35], [2.756, 3.814, 5.699], [6.211, 10.37, 6.303], [6.844, 2.198, 10.708], [10.495, 1.789, 7.938], [9.468, 9.701, 8.456], [2.093, 6.323, 6.293], [4.251, 1.66, 6.164], [4.665, 9.152, 10.204], [1.349, 2.121, 10.29], [6.78, 7.685, 10.576], [6.706, 8.83, 6.623], [8.045, 3.649, 6.319], [3.93, 8.986, 11.655], [5.433, 1.548, 12.791], [3.29, 5.213, 6.281], [6.882, 10.171, 11.527], [0.15, 2.35, 12.626], [4.773, 6.619, 9.505], [3.968, 1.459, 12.023], [5.509, 4.043, 9.523], [6.02, 9.415, 15.075], [9.627, 5.431, 12.713], [1.117, 7.121, 7.332], [6.851, 1.212, 12.003], [1.428, 1.684, 5.738], [7.371, 4.934, 5.49], [9.78, 4.975, 8.584], [1.412, 2.84, 11.729], [6.162, 5.963, 5.98], [6.855, 2.518, 6.342], [9.676, 9.382, 6.886], [8.59, 4.231, 7.759], [10.389, 1.69, 6.306], [5.594, 8.022, 9.522], [3.717, 4.89, 7.811], [0.492, 8.458, 6.64], [5.976, 8.265, 14.019], [9.329, 5.05, 10.137], [5.569, 2.429, 9.71], [7.544, 8.686, 11.592], [3.537, 9.179, 24.538], [0.035, 4.438, 19.096], [0.213, 2.869, 20.38], [5.804, 6.805, 14.723], [1.788, 2.779, 24.107], [1.789, 8.028, 24.105], [10.276, 1.673, 17.631], [7.04, 6.738, 24.474], [3.493, 2.758, 19.954], [3.537, 5.364, 23.007], [5.288, 8.027, 24.106], [1.39, 8.322, 18.554], [5.382, 4.29, 16.372], [5.255, 6.643, 18.224], [6.979, 6.101, 20.718], [0.042, 0.114, 23.006], [0.156, 8.096, 20.737], [1.573, 5.802, 18.675], [0.036, 3.929, 24.531], [5.287, 9.494, 22.718], [1.898, 1.672, 20.475], [5.246, 1.542, 20.32], [4.997, 6.777, 20.348], [1.388, 7.065, 16.885], [4.823, 6.083, 16.329], [2.147, 1.102, 15.973], [0.039, 6.74, 24.474], [3.54, 1.489, 24.48], [1.789, 4.243, 22.716], [10.327, 9.556, 19.282], [0.769, 10.426, 15.418], [8.79, 9.498, 22.714], [1.79, 1.516, 22.526], [8.792, 6.769, 22.519], [8.788, 2.777, 24.1], [0.039, 9.181, 24.531], [8.558, 1.743, 20.417], [7.035, 3.928, 24.527], [5.285, 1.515, 22.52], [7.039, 1.488, 24.47], [8.917, 6.919, 20.401], [1.82, 7.03, 20.3], [5.288, 6.766, 22.522], [8.969, 0.605, 18.847], [5.286, 2.778, 24.101], [8.788, 4.246, 22.712], [8.794, 1.518, 22.518], [0.038, 5.363, 23.005], [1.791, 6.765, 22.522], [7.038, 0.111, 23.005], [0.035, 0.295, 20.924], [3.538, 3.93, 24.533], [8.985, 3.035, 18.533], [7.037, 5.363, 23.005], [3.538, 0.112, 23.011], [0.096, 5.579, 20.882], [3.539, 0.357, 20.886], [8.626, 8.474, 19.259], [3.544, 5.607, 20.841], [3.599, 8.117, 20.13], [1.791, 9.492, 22.714], [8.79, 8.03, 24.102], [7.023, 0.385, 20.901], [3.538, 6.738, 24.477], [0.039, 1.488, 24.477], [5.286, 4.244, 22.711], [2.904, 5.963, 16.122], [7.039, 9.179, 24.53], [6.862, 2.856, 20.386], [1.393, 0.807, 18.726], [10.3, 9.993, 17.079], [1.748, 8.664, 15.658], [0.161, 7.745, 13.486], [6.883, 1.268, 16.0], [3.522, 9.776, 17.97], [0.817, 3.45, 17.475], [3.332, 2.951, 17.353], [9.048, 5.749, 18.782], [0.064, 4.07, 14.96], [5.201, 1.177, 18.398], [6.921, 4.397, 18.51], [9.851, 1.702, 15.709], [6.897, 5.175, 12.211], [7.419, 8.127, 13.102], [10.353, 6.371, 16.025], [8.122, 8.017, 16.696]]}, "structure_after_r2SCAN": {"cell_angstrom": [10.5, 10.5, 30.0], "elements": "O O O O O O O O O Si O O Si Si O Si Si Si O O O O O O O Si O O O O O Si O O O O O O O O O O Si Si Si O Si O O O Si O O O Si Si O O Si Si Si O Si O Si Si O O Si O Si Si O Hf O O Hf Hf Hf O O Hf Hf O O O O Hf O O O O Hf Hf Hf Hf Hf O O O O Hf Hf O O O Hf O Hf O O O Hf Hf O O Hf O O Hf O Hf O O O Hf Hf O O O O O O Hf O O O O O O O O O O Rb Rb Ba O Ba O Ba O Ba O Rb O O Rb", "tags": "01101110110101000101001000100111001000011100110111111101000100000100111121112212122111121122111111222112222212221121222222121221111122122212111111111111111111", "positions_angstrom": [[2.528, 2.356, 8.005], [2.721, 8.003, 11.292], [9.63, 0.69, 10.868], [9.384, 2.866, 5.732], [2.762, 2.554, 12.497], [1.198, 4.507, 11.522], [10.258, 10.511, 13.459], [5.701, 1.542, 8.39], [4.224, 1.976, 10.457], [1.597, 7.893, 10.135], [9.777, 0.232, 6.002], [0.565, 6.82, 10.708], [1.121, 2.605, 8.779], [9.66, 1.107, 12.483], [4.651, 5.591, 5.462], [5.046, 5.304, 8.617], [5.757, 1.38, 6.778], [9.86, 9.802, 10.048], [10.267, 6.33, 7.818], [8.124, 1.576, 12.864], [6.161, 8.542, 8.12], [0.676, 4.146, 8.622], [4.817, 8.48, 12.75], [8.3, 8.687, 6.45], [2.06, 7.514, 8.603], [2.782, 2.344, 6.386], [3.324, 10.528, 12.008], [6.246, 7.569, 5.677], [6.214, 5.723, 7.585], [9.039, 8.746, 10.985], [0.912, 9.361, 10.099], [10.366, 5.49, 11.343], [2.756, 3.814, 5.699], [6.211, 10.37, 6.303], [6.828, 2.194, 10.687], [10.495, 1.789, 7.938], [9.468, 9.701, 8.456], [2.093, 6.323, 6.293], [4.251, 1.66, 6.164], [4.644, 9.189, 10.143], [1.342, 2.168, 10.296], [6.777, 7.72, 10.565], [6.706, 8.83, 6.623], [8.045, 3.649, 6.319], [3.902, 9.073, 11.593], [5.374, 1.59, 12.744], [3.29, 5.213, 6.281], [6.867, 10.204, 11.499], [0.091, 2.45, 12.581], [4.767, 6.628, 9.488], [3.919, 1.529, 11.981], [5.524, 4.049, 9.494], [6.096, 9.828, 14.807], [9.617, 5.614, 12.709], [1.117, 7.121, 7.332], [6.805, 1.236, 12.005], [1.428, 1.684, 5.738], [7.371, 4.934, 5.49], [9.78, 4.975, 8.584], [1.372, 2.924, 11.722], [6.162, 5.963, 5.98], [6.855, 2.518, 6.342], [9.676, 9.382, 6.886], [8.59, 4.231, 7.759], [10.389, 1.69, 6.306], [5.586, 8.033, 9.526], [3.717, 4.89, 7.811], [0.492, 8.458, 6.64], [5.956, 8.53, 13.966], [9.324, 5.073, 10.127], [5.567, 2.444, 9.706], [7.54, 8.725, 11.581], [3.174, 9.673, 24.473], [-0.3, 4.896, 19.007], [-0.143, 3.331, 20.279], [5.678, 7.176, 14.815], [1.424, 3.272, 24.042], [1.425, 8.521, 24.04], [9.995, 2.122, 17.57], [6.676, 7.232, 24.409], [3.163, 3.238, 19.907], [3.174, 5.857, 22.942], [4.925, 8.52, 24.041], [1.032, 8.72, 18.519], [5.094, 4.701, 16.306], [4.817, 7.053, 18.16], [6.626, 6.569, 20.627], [-0.322, 0.608, 22.942], [-0.212, 8.571, 20.694], [1.284, 6.208, 18.631], [-0.328, 4.423, 24.466], [4.923, 9.988, 22.653], [1.564, 2.156, 20.422], [4.908, 2.023, 20.283], [4.628, 7.218, 20.316], [1.143, 7.402, 16.88], [4.492, 6.468, 16.282], [2.01, 1.478, 15.82], [-0.325, 7.233, 24.409], [3.176, 1.983, 24.415], [1.425, 4.737, 22.651], [9.98, 10.003, 19.228], [0.589, 10.795, 15.411], [8.427, 9.992, 22.649], [1.427, 2.01, 22.461], [8.428, 7.262, 22.455], [8.424, 3.27, 24.035], [-0.324, 9.675, 24.467], [8.224, 2.192, 20.35], [6.672, 4.421, 24.462], [4.921, 2.009, 22.455], [6.676, 1.982, 24.406], [8.561, 7.39, 20.335], [1.449, 7.477, 20.269], [4.924, 7.26, 22.457], [8.638, 1.074, 18.755], [4.923, 3.271, 24.036], [8.424, 4.74, 22.648], [8.43, 2.012, 22.453], [-0.326, 5.856, 22.94], [1.427, 7.259, 22.457], [6.675, 0.605, 22.94], [-0.335, 0.782, 20.844], [3.175, 4.424, 24.468], [8.675, 3.517, 18.373], [6.674, 5.857, 22.94], [3.175, 0.606, 22.946], [-0.262, 6.044, 20.794], [3.183, 0.83, 20.803], [8.274, 8.941, 19.176], [3.17, 6.064, 20.785], [3.237, 8.56, 20.109], [1.428, 9.985, 22.649], [8.426, 8.523, 24.037], [6.677, 0.864, 20.823], [3.174, 7.232, 24.412], [-0.325, 1.982, 24.412], [4.922, 4.738, 22.646], [2.576, 6.254, 15.978], [6.675, 9.673, 24.466], [6.536, 3.325, 20.287], [1.102, 1.27, 18.658], [10.038, 10.435, 17.035], [1.577, 9.042, 15.719], [0.47, 7.902, 13.445], [6.78, 1.436, 16.304], [3.199, 10.17, 18.056], [0.577, 3.862, 17.434], [3.104, 3.292, 17.311], [8.735, 6.243, 18.69], [0.239, 4.378, 14.924], [4.866, 1.602, 18.365], [6.614, 4.888, 18.452], [9.74, 2.103, 15.6], [6.865, 5.282, 12.711], [7.376, 8.174, 13.082], [10.168, 6.697, 15.941], [7.979, 8.295, 16.611]]}, "run_times": ["melt and quench of 2 cells with the learned potential PET-MAD, 64 runs (158 atoms): 2,030 to 7,822 s each on 4 vCPUs (AMD EPYC, Intel Xeon).", "r²SCAN relaxation, 126 runs (158 atoms): 132 to 1,208 s each on 16 vCPUs (AMD EPYC, Intel Xeon).", "HSE06 single point, 4 runs (158 atoms): 403 to 913 s each on 16 vCPUs (AMD EPYC, Intel Xeon)."]}